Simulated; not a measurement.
{"formula": "CaMgAgAu", "space_group": "F-43m", "property": "Mössbauer parameters", "of": {"nucleus": "197Au"}, "method": {"name": "r²SCAN", "program": "dft", "known_error": "In our tests on ten salts, and no alloy, its splittings missed the measured ones by 0.4 mm/s on average, and by as much where they were small."}, "notes": ["The parameters are for atoms at rest. They are calculated with harder PAW data than usual. Velocities are for the γ ray of 77.3 keV.", "The line was fitted to shifts from −1.47 to +2.45 mm/s, so one outside that range may be further off.", "The values leave out spin–orbit coupling."], "structure": {"cell": {"a": 6.957}, "sites": [["Ca", "4a", 0, 0, 0], ["Mg", "4b", 0.5, 0.5, 0.5], ["Ag", "4c", 0.25, 0.25, 0.25], ["Au", "4d", 0.75, 0.75, 0.75]], "relaxed_in": "r²SCAN", "starting_structure": "a calculated one from the Alexandria database"}, "values": {"sites": {"Au": {"isomer_shift_mm_per_s": null, "quadrupole_splitting_mm_per_s": 0}}}, "ground_state": {"method": "r²SCAN", "program": "dft", "energy_above_hull_meV_per_atom": 68, "magnetic_order": "none"}, "notes_on_the_results": {"notes": ["At Au the isomer shift comes out as +5.64 mm/s.", "By Löwdin's projections, Au's d orbitals hold 9.75 electrons. These counts move charge from anions to cations, so they compare only between sites with like neighbours, and to about 0.03 electron.", "The isomer shift is against a source in Pt, from the density at the nucleus by a straight line that is fitted to the measured shifts of 12 sites. It misses those by nearly a fifth of their range, so the shift isn't given as a value."]}, "run_times": {"this_property": ["r²SCAN single point with electric field gradients, 2 runs (4 atoms, 800 eV cutoff): 38 s (17×17×17 k-mesh) and 72 s (23×23×23 k-mesh) on 4 vCPUs (AMD EPYC).", "r²SCAN single point (4 atoms, 14×14×14 k-mesh): 17 s on 4 vCPUs (AMD EPYC).", "Together these used 8.5 vCPU-minutes."]}}